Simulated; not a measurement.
{"material": "amorphous Si₆₄N₂₁H₈O₇ at 2.140 g/cm³", "family": "covalent amorphous films", "design": {"base": "Si", "second": "N", "second_percent": 21, "third": "H", "third_percent": 8, "fourth": "O", "fourth_percent": 7, "packing": 85}, "nominal_atomic_percent": {"H": 8.0, "N": 21.0, "O": 7.0, "Si": 64.0}, "method": "One cell of this glass, which learned potentials quenched from the melt and DFT then relaxed. One cell's values scatter about the glass's. Springs hindered gas molecules from forming while it was hot, and where there is Si they also hinder any O from bonding to C or H. The density is an input. So fast a quench leaves far more dangling bonds than a real film has, and the composition may really crystallise or unmix. VASP then calculated the cells in r²SCAN+rVV10 at one k-point, without spin. A learned potential proposes how the ions follow a strain or a field, and directions in which it slides are pinned. That can leave one cell's modulus a fifth too high. The moduli are Voigt's averages, an upper bound. Neighbours are counted within 0.4 Å of the sum of their covalent radii but not across four-membered rings, and their means are over the atoms other than hydrogen. The mean bond length averages each kind of bond's median, and leaves out bonds to hydrogen. The formation energy is from the elements' crystals and molecules, with no correction. The electrons' responses are plain r²SCAN's. The spectrum is of independent electrons on a finer mesh, with the empty bands raised by HSE06's shift. The index is at 633 nm, from ε∞ in a finite field, with that spectrum's dispersion.", "check_against_measurements": {"summary": "Against measurements on deposited films, at their measured densities, this method's mean error, and its root-mean-square error in a change, were: Young's modulus 15% high and 31% (9 cases, and 4 with no value); index 31% high and 76% (10 cases, and 7 with no value); dielectric constant κ 4% low and 23% (13 cases, and 1 with no value). Over amorphous materials of all sorts, they were 1% high and 2% for 50 bond lengths, and 1% high and 13% for 53 coordination numbers. The index did no better than predicting no change. No formation energy or thermal conductivity was compared.", "properties": {"Young's modulus": {"bar": "missed, with an error in a change of 31%, against a bar of 22% and 143% for predicting no change", "least_change_taken_as_resolved": "37%"}, "dielectric constant κ": {"bar": "missed, with an error in a change of 23%, against a bar of 15% and 40% for predicting no change", "least_change_taken_as_resolved": "27%"}, "mean bond length": {"bar": "missed, with an error in a change of 2.7% among films, against a bar of 2% and 22% for predicting no change", "least_change_taken_as_resolved": "4%"}, "mean coordination number": {"bar": "missed, with an error in a change of 13% (15% among films), against a bar of 10% and 69% for predicting no change", "least_change_taken_as_resolved": "17%"}}, "failed": {"refractive index": "an error in a change of 76%, against a bar of 3.5% and 18% for predicting no change"}}, "atoms_in_the_cell": {"H": 9, "N": 23, "O": 8, "Si": 70}, "density_g_per_cm3": 2.14, "youngs_modulus_gpa": 99.087, "mean_coordination": 3.574, "mean_bond_length_angstrom": 2.07, "formation_energy_ev_per_atom": -0.503, "pressure_gpa": -1.905, "bulk_modulus_gpa": 62.038, "shear_modulus_gpa": 40.155, "failures": [], "structure_from_the_learned_potential": {"cubic_cell_side_angstrom": 12.346, "positions_angstrom": {"H": [[4.346, 0.479, 9.924], [3.164, 11.596, 7.963], [8.999, 5.573, 9.665], [3.871, 0.377, 2.484], [2.139, 3.63, 2.327], [6.802, 5.018, 0.754], [5.669, 2.104, 1.176], [8.649, 2.304, 9.407], [6.745, 4.414, 10.21]], "N": [[5.812, 7.179, 1.915], [7.545, 3.211, 4.549], [2.213, 6.039, 6.886], [5.906, 5.939, 4.561], [5.879, 4.577, 9.703], [1.96, 3.438, 6.044], [3.594, 6.157, 9.354], [6.844, 4.821, 6.945], [3.042, 5.312, 4.154], [4.715, 4.639, 2.353], [7.499, 7.464, 6.428], [6.485, 2.275, 7.937], [7.95, 7.522, 3.714], [4.759, 3.224, 4.9], [9.036, 5.423, 5.31], [4.785, 7.02, 6.82], [4.575, 5.907, 12.058], [5.325, 8.652, 4.375], [5.696, 11.82, 7.927], [6.209, 0.835, 5.534], [4.293, 4.238, 7.461], [3.914, 1.515, 6.955], [9.085, 3.065, 6.93]], "O": [[0.438, 0.853, 9.987], [11.625, 0.179, 12.221], [0.0, 4.319, 10.853], [2.068, 2.857, 9.937], [2.426, 4.333, 11.998], [1.97, 12.253, 12.035], [0.858, 2.25, 12.2], [9.403, 12.114, 1.119]], "Si": [[6.232, 7.342, 3.594], [5.526, 5.633, 1.169], [6.821, 11.595, 5.113], [6.533, 11.204, 11.518], [9.303, 9.887, 8.388], [10.53, 7.867, 1.415], [2.223, 10.84, 0.548], [7.347, 8.691, 7.679], [0.398, 8.185, 2.093], [1.881, 5.107, 5.43], [4.207, 9.56, 9.878], [2.015, 6.823, 9.746], [2.578, 0.528, 7.497], [11.279, 6.742, 7.52], [8.183, 3.218, 2.929], [1.925, 9.174, 9.322], [0.839, 12.026, 6.129], [10.867, 11.428, 0.814], [9.469, 8.707, 10.391], [5.885, 3.927, 8.086], [0.173, 8.044, 4.384], [3.539, 11.289, 2.767], [1.299, 1.8, 8.932], [8.967, 8.726, 2.971], [4.469, 9.996, 12.207], [3.657, 3.085, 6.306], [0.569, 3.376, 7.276], [0.895, 5.69, 8.029], [11.62, 5.724, 11.364], [4.731, 4.778, 4.085], [6.079, 8.583, 0.882], [3.728, 5.886, 7.638], [6.669, 1.612, 2.156], [5.01, 5.972, 10.328], [10.298, 9.03, 5.018], [8.096, 4.145, 5.97], [7.309, 8.947, 11.272], [6.244, 6.289, 6.252], [5.568, 1.008, 7.14], [8.721, 7.145, 5.235], [11.146, 9.038, 7.25], [0.406, 10.57, 2.214], [0.924, 9.96, 7.325], [2.891, 5.785, 0.253], [10.939, 9.401, 12.003], [9.221, 11.355, 5.258], [7.731, 12.067, 1.101], [1.325, 3.468, 11.249], [1.708, 11.011, 4.181], [2.944, 4.88, 2.431], [4.416, 8.571, 5.921], [10.407, 4.619, 4.519], [10.273, 3.872, 2.311], [5.52, 10.277, 3.656], [8.26, 1.963, 8.018], [7.267, 10.094, 2.164], [12.05, 5.976, 5.282], [5.898, 10.374, 6.895], [0.928, 9.384, 11.455], [9.247, 12.118, 7.534], [10.162, 5.648, 0.824], [6.111, 2.182, 4.458], [5.196, 11.643, 9.598], [10.941, 0.511, 6.019], [2.049, 9.032, 5.473], [1.133, 7.147, 12.01], [10.157, 6.517, 9.636], [6.029, 8.04, 9.59], [10.704, 2.867, 6.165], [0.646, 0.756, 11.615]]}}, "structure_relaxed_by_dft": {"cubic_cell_side_angstrom": 12.346, "positions_angstrom": {"H": [[4.374, 0.44, 9.969], [3.157, 11.598, 7.927], [8.96, 5.613, 9.583], [3.908, 0.448, 2.512], [2.049, 3.73, 2.334], [6.796, 4.933, 0.748], [5.71, 2.101, 1.117], [8.651, 2.304, 9.422], [6.718, 4.375, 10.222]], "N": [[5.854, 7.152, 1.899], [7.547, 3.21, 4.536], [2.193, 6.047, 6.903], [5.907, 5.949, 4.561], [5.868, 4.579, 9.695], [1.942, 3.451, 6.057], [3.579, 6.159, 9.364], [6.833, 4.814, 6.932], [3.037, 5.319, 4.172], [4.7, 4.656, 2.366], [7.476, 7.466, 6.444], [6.493, 2.281, 7.923], [7.947, 7.564, 3.74], [4.761, 3.227, 4.899], [9.017, 5.443, 5.302], [4.767, 7.017, 6.811], [4.573, 5.902, 12.065], [5.286, 8.645, 4.349], [5.71, 11.824, 7.915], [6.199, 0.83, 5.52], [4.283, 4.248, 7.455], [3.924, 1.526, 6.954], [9.083, 3.078, 6.92]], "O": [[0.486, 0.824, 9.984], [11.687, 0.111, 12.236], [12.303, 4.323, 10.945], [2.028, 2.903, 9.946], [2.417, 4.328, 12.036], [2.02, 12.237, 12.047], [0.867, 2.22, 12.202], [9.456, 12.045, 1.135]], "Si": [[6.233, 7.352, 3.589], [5.545, 5.601, 1.167], [6.745, 11.573, 5.088], [6.601, 11.184, 11.503], [9.315, 9.884, 8.364], [10.57, 7.735, 1.405], [2.413, 10.848, 0.546], [7.336, 8.671, 7.709], [0.419, 8.054, 2.162], [1.865, 5.129, 5.44], [4.24, 9.547, 9.866], [1.996, 6.865, 9.716], [2.587, 0.546, 7.483], [11.26, 6.763, 7.48], [8.181, 3.263, 2.905], [1.94, 9.236, 9.353], [0.819, 12.074, 6.128], [10.909, 11.35, 0.793], [9.521, 8.715, 10.364], [5.877, 3.93, 8.08], [0.198, 8.094, 4.427], [3.495, 11.377, 2.774], [1.315, 1.814, 8.935], [8.992, 8.709, 2.945], [4.571, 9.968, 12.171], [3.651, 3.093, 6.301], [0.542, 3.368, 7.276], [0.865, 5.706, 8.047], [11.556, 5.743, 11.408], [4.735, 4.783, 4.094], [6.152, 8.542, 0.868], [3.712, 5.889, 7.644], [6.69, 1.629, 2.132], [5.005, 5.972, 10.333], [10.231, 9.071, 5.041], [8.091, 4.152, 5.957], [7.369, 8.924, 11.265], [6.234, 6.285, 6.253], [5.579, 1.016, 7.13], [8.715, 7.167, 5.266], [11.192, 9.056, 7.243], [0.395, 10.392, 2.296], [0.936, 10.031, 7.36], [2.894, 5.787, 0.265], [10.987, 9.307, 12.03], [9.147, 11.328, 5.295], [7.777, 12.042, 1.11], [1.302, 3.479, 11.287], [1.697, 10.993, 4.22], [2.94, 4.922, 2.446], [4.422, 8.567, 5.924], [10.397, 4.662, 4.481], [10.197, 4.026, 2.255], [5.469, 10.265, 3.614], [8.263, 1.984, 8.021], [7.269, 10.08, 2.182], [12.023, 6.011, 5.288], [5.912, 10.36, 6.908], [1.004, 9.371, 11.55], [9.24, 12.132, 7.546], [9.75, 5.69, 0.604], [6.112, 2.175, 4.439], [5.247, 11.631, 9.597], [10.904, 0.513, 5.972], [2.067, 9.045, 5.537], [1.157, 7.115, 11.952], [10.159, 6.509, 9.603], [6.047, 8.021, 9.611], [10.683, 2.882, 6.133], [0.688, 0.725, 11.615]]}}, "run_times": ["melt and quenches on learned NEPs in LAMMPS, and an anneal on PET-MAD-S 1.6, 6 runs (103 to 110 atoms): 3,608 to 4,240 s each on 4 vCPUs (AMD EPYC).", "r²SCAN+rVV10 relaxation in VASP, 6 runs (103 to 110 atoms): 447 to 1,241 s each on 16 vCPUs (AMD EPYC).", "r²SCAN response to a field in VASP, 3 runs (103 to 110 atoms): 983 to 1,303 s each on 16 vCPUs (AMD EPYC, Intel Xeon).", "r²SCAN response to a field in VASP (again, by damped steps, as the Born charges had missed their sum rule), 3 runs (103 to 110 atoms): 4,508 to 7,379 s each on 16 vCPUs (AMD EPYC, Intel Xeon).", "r²SCAN+rVV10 force constants in VASP, 3 runs (103 to 110 atoms): 589 to 1,081 s each on 16 vCPUs (AMD EPYC, Intel Xeon).", "r²SCAN+rVV10 elastic constants in VASP, 6 runs (103 to 110 atoms): 789 to 1,378 s each on 16 vCPUs (AMD EPYC, Intel Xeon).", "HSE06 levels in VASP, 4 runs (103 to 110 atoms): 102 to 124 s each on 16 vCPUs (AMD EPYC, Intel Xeon).", "r²SCAN optical spectrum in VASP, 4 runs (103 to 110 atoms): 345 to 1,016 s each on 16 vCPUs (AMD EPYC, Intel Xeon).", "r²SCAN response to a field in VASP, with no result: 96 s on 16 vCPUs (AMD EPYC)."]}